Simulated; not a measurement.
{"formula": "Pt2Ge3", "space_group": "P6_3/mmc", "property": "orbital make-up of the electronic states", "method": {"name": "r²SCAN, with Löwdin's projections of the states", "program": "our DFT code", "known_error": "In our tests on 61 crystals, our DFT code and VASP agreed within 0.05 eV on a centre and 1 point on a share nine times in ten, but another choice of orbitals often changes a share by 10 to 60% of itself, and typically moves a centre by 0.1 eV, or by 0.3 for an early metal's d and 0.7 for a metal's p."}, "notes": ["Our DFT code projects the states on free atoms' orbitals, made orthogonal by Löwdin's method, and our own script averages over energy, so counts and shares are approximate.", "A shell's centre is the mean energy of the middle 80% of its filled states, over all its element's atoms, and its marks are the means around their 10% and 90% points. Its count includes its share of the bonds, so a formally empty shell has one too.", "Energies are from the Fermi level, and states are counted down to −12 eV, or −17 for Ge 4s and Ge 4p. A shell may have gaps between its marks, so its centre is a mean and needn't be a level. Weight in a distant band can pull a mark far out, and the centre too.", "Densities of states are of both spins, and are converged to about 5%, except beside narrow peaks and in dips. Those at the Fermi level are averaged over about 0.1 eV, so beside a steep edge they take in its tail.", "The rest of the states lies in shells that aren't named, such as most elements' outer s, or in no orbital, as between the atoms. Most metals' empty p shells aren't projected on, so their neighbours' counts and shares take in part of that weight.", "These states are calculated without spin–orbit coupling, which would split Pt 5d."], "caution": "The crystal's structure or ground state is in some doubt; see the notes after the results.", "structure": {"cell": {"a": 4.058, "c": 12.465}, "sites": [["Pt", "4f", "1/3", "2/3", 0.1402], ["Ge", "2b", 0, 0, 0.25], ["Ge", "4f", "1/3", "2/3", 0.5678]], "relaxed_in": "r²SCAN", "starting_structure": "a calculated one from the Alexandria database"}, "values": {"filled_shells": {"Pt 5d": {"electrons_per_atom": 8.9, "centre_eV": -4.29, "lower_mark_eV": -6.6, "upper_mark_eV": -2.3}, "Ge 4s": {"electrons_per_atom": 1.5, "centre_eV": -8.82, "lower_mark_eV": -11.7, "upper_mark_eV": -2.1}, "Ge 4p": {"electrons_per_atom": 2.5, "centre_eV": -4.31, "lower_mark_eV": -8.6, "upper_mark_eV": -1.0}}, "states_at_the_fermi_level_per_eV_per_atom": 0.33, "mean_states_per_eV_per_atom_in_ranges_from_the_fermi_level": {"−1.5 to 0 eV": 0.33, "−0.3 to 0 eV": 0.3, "0 to 0.3 eV": 0.34, "0 to 1.5 eV": 0.36}, "shares_at_the_fermi_level_percent": {"Ge 4p": 50, "Pt 5d": 28, "Ge 4s": 15, "the rest": 7}, "states_at_the_fermi_level_per_eV_per_atom_of_its_element": {"Pt 5d": 0.23, "Ge 4s": 0.085, "Ge 4p": 0.28}}, "ground_state": {"method": "r²SCAN", "program": "our DFT code", "energy_above_hull_meV_per_atom": 53, "magnetic_order": "none"}, "notes_on_the_results": {"notes": ["Within 1.5 eV of the Fermi level the density of states, per eV and atom and averaged over about 0.1 eV, is highest (0.49) at the lower end of that range. Within 1.5 eV of the Fermi level it is lowest (0.29) at −0.25 eV.", "The remaining notes are on the crystal's structure and ground state.", "The crystal lies 53 meV per atom above another structure of this formula, one from the Materials Project in space group Pnma."]}, "run_times": {"this_property": ["Our DFT code, r²SCAN single point with density of states (10 atoms, 300 k-points, 2,166-point k-mesh for the density of states): 14 s on 16 vCPUs (AMD EPYC)."]}}